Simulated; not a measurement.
{"formula": "Sc2Rh3Al9", "space_group": "C2/c", "property": "plasma frequency and Fermi velocity", "method": {"name": "r²SCAN", "program": "The DFT code and BoltzTraP2 26.3.1", "known_error": "In our tests on 28 metals, its plasma frequencies missed the measured ones by 13% in the median and were mostly too high, most of all in the magnets Fe and FeSn, at 1.7 and 2.6 times the measured."}, "notes": ["BoltzTraP2 interpolated the bands from 2646 irreducible k-points. The sums over the Fermi surface are at 300 K, without spin–orbit coupling. The plasma frequency is Drude's, unscreened. All electrons are taken to have one mean free path λ, which isn't calculated. Correlations that make electrons heavier are left out."], "values": {"plasma_frequency_eV": 3.24, "rms_fermi_velocity_1e5_m_per_s": 4.36, "resistivity_times_mean_free_path_1e-16_ohm_m2": 21.8, "lowest_plasma_frequency_eV": 2.28, "highest_plasma_frequency_eV": 3.72, "resistivity_times_mean_free_path_along_best_axis_1e-16_ohm_m2": 17.4, "resistivity_times_mean_free_path_along_worst_axis_1e-16_ohm_m2": 36.5}, "structure": {"cell": {"a": 12.89, "b": 7.413, "c": 10.194, "beta": 114.72}, "sites": [["Sc", "8f", 0.1691, 0.0832, 0.2497], ["Rh", "4c", 0.25, 0.25, 0], ["Rh", "8f", 0.0862, 0.2412, 0.5002], ["Al", "4e", 0, 0.3652, 0.25], ["Al", "8f", 0.0581, 0.081, 0.9236], ["Al", "8f", 0.1033, 0.4146, 0.0581], ["Al", "8f", 0.1067, 0.3126, 0.7479], ["Al", "8f", 0.2259, 0.4153, 0.4259]], "relaxed_in": "r²SCAN", "starting_structure": "a calculated one from the Alexandria database"}, "ground_state": {"method": "r²SCAN", "program": "dft", "energy_above_hull_meV_per_atom": 0, "magnetic_order": "none"}, "notes_on_the_results": {"notes": ["The plasma frequency is 3.72 eV along b, 3.53 along a and 2.28 normal to the ab plane, with a root mean square of 3.24. On their own k-mesh, these sums have 0.33 states per eV and atom at the Fermi level.", "The resistivity times λ is 17.4 × 10⁻¹⁶ Ω m² along b, 18.9 at 2° from a and 36.5 at 2° from the normal to the ab plane, with a harmonic mean of 21.8."]}, "run_times": {"this_property": ["r²SCAN single point with band energies, 13 runs (28 atoms, 108 k-points): from 19 s (bands at 58 k-points) to 83 s (bands at 661 k-points) on 16 vCPUs (AMD EPYC), summing to 11 min.", "BoltzTraP2, band interpolation and Boltzmann transport, 5 runs (28 atoms, 8 bands): from 5 s (58 irreducible k-points) to 70 s (2,646 irreducible k-points) on 4 vCPUs (AMD EPYC), summing to 1.7 min.", "Together these used 3.0 vCPU-hours."]}}